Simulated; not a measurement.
{"formula": "TlIn2PaBr8", "space_group": "P2/m", "property": "orbital make-up of the electronic states", "method": {"name": "r²SCAN+rVV10, with Löwdin's projections of the states", "program": "our DFT code", "known_error": "In our tests on 61 crystals, our DFT code and VASP agreed within 0.05 eV on a centre and 1 point on a share nine times in ten, but another choice of orbitals often changes a share by 10 to 60% of itself, and typically moves a centre by 0.1 eV, or by 0.3 for an early metal's d and 0.7 for a metal's p."}, "notes": ["Our DFT code projects the states on free atoms' orbitals, made orthogonal by Löwdin's method, and our own script averages over energy, so counts and shares are approximate.", "A shell's centre is the mean energy of the middle 80% of its filled states, over all its element's atoms, and its marks are the means around their 10% and 90% points. Its count includes its share of the bonds, so a formally empty shell has one too.", "Energies are from the valence-band top, and states are counted down to −12 eV, or −17 for Tl 6s, Tl 6p, In 5s, In 5p, Pa 6d and Br 4p. A shell may have gaps between its marks, so its centre is a mean and needn't be a level. Weight in a distant band can pull a mark far out, and the centre too.", "In reality the 5f states of Pa are much changed by spin–orbit coupling and by correlation, which are left out, so their figures are only a rough guide.", "The shares of the highest filled and the lowest empty state are means over any states that are degenerate with them. Those within 0.3 eV can differ, since a flatter band nearby can outweigh that state.", "The rest of the states lies in shells that aren't named, such as most elements' outer s, or in no orbital, as between the atoms. Most metals' empty p shells aren't projected on, so their neighbours' counts and shares take in part of that weight.", "The d shell of Pa is wide enough to take in part of the neighbours' states, so its weight in the filled states can be too high.", "These states are calculated without spin–orbit coupling, which would split Br 4p, In 5p and Tl 6p.", "The remaining notes are on the crystal's structure and ground state.", "Few compounds of Pa have been made, so a missing competing phase is likelier than usual.", "Where empty 5f levels set the gap, that in r²SCAN+rVV10 can be far narrower than a hybrid functional's, and we haven't tested it against measurement.", "With spin–orbit coupling a gap in r²SCAN+rVV10 is usually too narrow, so it needn't be nearer the real one than the gap without."], "caution": "The crystal's structure or ground state is in some doubt; see the notes after the results.", "structure": {"cell": {"a": 6.495, "b": 9.196, "c": 7.852, "beta": 87.92}, "sites": [["Tl", "1a", 0, 0, 0], ["In", "2l", 0.5, 0.2357, 0.5], ["Pa", "1b", 0, 0.5, 0], ["Br", "2m", 0.2857, 0, 0.328], ["Br", "2n", 0.1947, 0.5, 0.2969], ["Br", "4o", 0.2599, 0.2892, 0.8758]], "relaxed_in": "r²SCAN+rVV10", "starting_structure": "a calculated one from the Alexandria database"}, "values": {"filled_shells": {"Tl 6s": {"electrons_per_atom": 2.0, "centre_eV": -4.37, "lower_mark_eV": -5.6, "upper_mark_eV": -1.4}, "Tl 6p": {"electrons_per_atom": 0.8, "centre_eV": null, "lower_mark_eV": null, "upper_mark_eV": -1.6}, "In 5s": {"electrons_per_atom": 1.9, "centre_eV": -2.55, "lower_mark_eV": -4.9, "upper_mark_eV": -0.2}, "In 5p": {"electrons_per_atom": 0.9, "centre_eV": null, "lower_mark_eV": null, "upper_mark_eV": -0.8}, "Pa 6d": {"electrons_per_atom": 2.6, "centre_eV": null, "lower_mark_eV": null, "upper_mark_eV": -2.8}, "Pa 5f": {"electrons_per_atom": 1.6, "centre_eV": -2.6, "lower_mark_eV": -3.3, "upper_mark_eV": -0.8}, "Br 4p": {"electrons_per_atom": 5.2, "centre_eV": -2.91, "lower_mark_eV": -4.4, "upper_mark_eV": -1.7}}, "shares_within_0.3_eV_of_the_valence_band_top_percent": {"Br 4p": 43, "In 5s": 41, "In 5p": 6, "Pa 5f": 6, "Pa 6d": 1, "Tl 6p": 1, "the rest": 2}, "shares_within_0.3_eV_of_the_conduction_band_bottom_percent": {"Pa 5f": 93, "Br 4p": 5, "the rest": 1}, "shares_of_the_highest_filled_state_percent": {"Br 4p": 49, "In 5s": 44, "In 5p": 4, "Pa 6d": 1, "the rest": 1}, "shares_of_the_lowest_empty_state_percent": {"Pa 5f": 99}}, "ground_state": {"method": "r²SCAN+rVV10", "program": "our DFT code", "energy_above_hull_meV_per_atom": 90, "magnetic_order": "none"}, "notes_on_the_results": {"notes": ["Part of Tl 6p lies far down, among the s bands, which pull its lower mark down to −15.0 eV, and can pull its centre too, which comes out at −4.85 eV, so neither is given as a value.", "Part of In 5p lies far down, among the s bands, which pull its lower mark down to −14.7 eV, and can pull its centre too, which comes out at −4.47 eV, so neither is given as a value.", "Part of Pa 6d lies far down, among the s bands, which pull its lower mark down to −15.4 eV, and can pull its centre too, which comes out at −5.54 eV, so neither is given as a value.", "The remaining notes are on the crystal's structure and ground state.", "Started from a learned potential's guess instead, DFT relaxes the crystal into another form, with space group P2/m and 36.97 Å³ per atom, which is 11 meV per atom lower, and which the energy above the hull doesn't count."]}, "run_times": {"this_property": ["Our DFT code, r²SCAN+rVV10 single point with density of states (12 atoms, 80 k-points, 378-point k-mesh for the density of states): 74 s on 16 vCPUs (Intel Xeon)."]}}